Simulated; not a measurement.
{"formula": "CdTe", "space_group": "F-43m", "property": "electronic permittivity and Born charges", "method": {"name": "HSE06 perturbation theory, with the ions held, on the structure from r²SCAN+rVV10", "program": "dft", "known_error": "In our tests of HSE06 on 19 crystals without moments, the electronic permittivity was typically 2% from the measured one, and at worst 35% too low."}, "notes": ["The indices and the reflectance, at normal incidence, hold well below the gap and above the vibrations, and the polarisability is by Clausius and Mossotti's relation.", "The structure's stability wasn't tested in HSE06.", "The values leave out spin–orbit coupling.", "The remaining notes are on the crystal's structure and ground state.", "Without spin–orbit coupling, a narrow gap in r²SCAN+rVV10 of a compound of Sb, Te, Hg or Tl can be too wide as well as too narrow.", "With spin–orbit coupling a gap in r²SCAN+rVV10 is usually too narrow, so it needn't be nearer the real one than the gap without."], "caution": "Some of these results are doubtful; see the notes after them.", "values": {"electronic_permittivity": 7.04, "refractive_index": 2.65, "principal_refractive_indices": [2.654, 2.654, 2.654], "birefringence": 0.0, "reflectance_below_the_gap": 0.205, "electronic_polarisability_Å3_per_formula_unit": 11.1, "electronic_permittivity_tensor": [[7.04, 0, 0], [0, 7.04, 0], [0, 0, 7.04]], "born_charges_e": [{"site": "Cd", "mean": 2.21}, {"site": "Te", "mean": -2.21}]}, "measured": ["The measured electronic permittivity is 7.21, at 300 K (quoted by Skelton et al., arXiv:2005.00277, 2020).", "The measured refractive index is 2.672, for light of 10 μm, at 300 K (quoted by Durvasula and Murarka, GACIAC HB-84-01, 1984).", "An index that is measured with visible or near-infrared light lies above its long-wavelength limit, and the more so the nearer the light is to the gap.", "Measured: electronic permittivity 7.2 (cubic).", "Measured: electronic permittivity 7.25 (zincblende).", "Measured: refractive index 2.67 (infrared).", "Measured: refractive index 2.67 (at 2000 nm).", "Measured: refractive index 2.69 (at 10000 nm, 298 K)."], "structure": {"cell": {"a": 6.52}, "sites": [["Cd", "4a", 0, 0, 0], ["Te", "4c", 0.25, 0.25, 0.25]], "relaxed_in": "r²SCAN+rVV10", "starting_structure": "a measured one from the Crystallography Open Database"}, "ground_state": {"method": "r²SCAN+rVV10", "program": "dft", "energy_above_hull_meV_per_atom": 0, "magnetic_order": "none"}, "notes_on_the_results": {"notes": ["Where the gap without exact exchange is narrow or closed, as it is here, HSE06's electronic permittivity can be far off."]}, "run_times": {"this_property": ["HSE06 single point (2 atoms, 5×5×5 k-mesh): 6 s on 16 vCPUs (Intel Xeon).", "HSE06 DFPT permittivity and Born charges with their ground state (2 atoms, 5×5×5 k-mesh, 8×8×8 k-mesh for the field's response in a reduced basis, 3×3×3 k-mesh for the exact exchange in that response): 2.9 min on 16 vCPUs (Intel Xeon).", "Together these used 47 vCPU-minutes."]}}